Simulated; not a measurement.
{"formula": "Rb2UTe3O12", "space_group": "R-3m", "property": "magnetic ground state among collinear orders", "method": {"name": "r²SCAN", "program": "dft", "known_error": "On compounds of Ce, Yb and the actinides in our tests, it told rightly whether a magnet has a net moment or is an antiferromagnet in 29 of 41, and gave moments to 30 of 43 that have no magnetic order. Its competing phases and elements may have used any of our builds. Put on one zero, their energies agreed within 0.13 meV per atom in nine of ten, but about one magnetic run in fifty ended in another state."}, "notes": ["The moments are spins alone, and a site's is that within a sphere whose radius is about 0.4 of its atom's shortest bond.", "The values with spin–orbit coupling rest on a further run, with no atom moved and the spins started along c. All the others leave it out. A small change in an actinide's spin doesn't show that the coupling matters little.", "A partly filled 5f shell has several states in r²SCAN, and a calculation can end in one that is up to 0.1 eV per atom above the lowest, with another gap and another ranking of the magnetic orders.", "The moments on uranium are the spins alone, without the orbital moment, which opposes the spin and is usually as large or larger. The real moments on uranium, and their order, may be quite different, or they may vanish.", "r²SCAN can give a metal moments that are too large, or that the real one lacks, and can choose the wrong order."], "caution": "Some of these results are doubtful; see the notes after them.", "values": {"magnetic_order": "antiferromagnetic", "kind_of_order_is_decided_in_this_method": false, "net_moment_μB_per_formula_unit": 0.0, "site_moments_μB": {"U": [0.94, -0.94]}, "with_spin_orbit": {"sizes_of_spin_moments_μB": {"U": 0.87}}, "without_it_on_the_same_k_points": {"sizes_of_spin_moments_μB": {"U": 0.95}}, "list_of_orders": [{"order": "the ground state's order (spins opposed in 2/3 of the U–U pairs at 7.34 Å and 1/3 at 7.60 Å)", "energy_meV_per_magnetic_atom": -3.7}, {"order": "spins opposed in 2/3 of the U–U pairs at 7.34 Å and 2/3 at 7.60 Å", "energy_meV_per_magnetic_atom": -2.4}, {"order": "parallel spins", "energy_meV_per_magnetic_atom": 0}, {"order": "spins opposed in none of the U–U pairs at 7.34 Å and all at 7.60 Å", "energy_meV_per_magnetic_atom": 2.4}]}, "structure": {"cell": {"a": 7.341, "c": 18.917}, "sites": [["Rb", "6c", 0, 0, 0.3844], ["U", "3a", 0, 0, 0], ["Te", "9d", 0.5, 0, 0.5], ["O", "18h", 0.1305, 0.8695, 0.1841], ["O", "18h", 0.1367, 0.8633, 0.9336]], "relaxed_in": "r²SCAN", "starting_structure": "a calculated one from the Alexandria database"}, "ground_state": {"method": "r²SCAN", "program": "dft", "energy_above_hull_meV_per_atom": 17}, "notes_on_the_results": {"notes": ["By their coarse meshes of k-points, the list's energies can be several meV off.", "The magnetic order is undecided, since the lowest states are too close to rank with confidence. One of them has a net moment of 1.1 μB per formula unit, and the values are for another. Spins are opposed in 2/3 of the U–U pairs at 7.34 Å and in 1/3 at 7.60 Å. The spins form alternating (101) layers, 6.0 Å apart. With its spins parallel, the net moment is 1.14 μB per formula unit, which counts the spin outside the spheres too.", "This is the lowest state found from five collinear starts. The list's distances and energies, per U, are from rougher runs with fewer k-points, on the structure relaxed from parallel spins. With the full k-points, and relaxed only where that promised a gain, this state lies 1.9 meV per U below parallel spins. Relaxing this order promised next to no gain, so its structure is the one to which the parallel start relaxed. The list leaves out the state without moments, which lies at +518.", "The ground state's Fermi level lies about 0.8 eV above a gap of about 1.8 eV, with 4 electrons between them for every 36 atoms. r²SCAN puts the filled 5f levels of uranium too high and the empty ones too low, which can close a gap. Such salts are usually insulators, so the real crystal may well have a gap."]}}